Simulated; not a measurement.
{"formula": "ScPd9Te2", "space_group": "P4/mmm", "property": "orbital make-up of the electronic states", "method": {"name": "r²SCAN, with Löwdin's projections of the states", "program": "our DFT code", "known_error": "In our tests on 61 crystals, our DFT code and VASP agreed within 0.05 eV on a centre and 1 point on a share nine times in ten, but another choice of orbitals often changes a share by 10 to 60% of itself, and typically moves a centre by 0.1 eV, or by 0.3 for an early metal's d and 0.7 for a metal's p."}, "notes": ["Our DFT code projects the states on free atoms' orbitals, made orthogonal by Löwdin's method, and our own script averages over energy, so counts and shares are approximate.", "A shell's centre is the mean energy of the middle 80% of its filled states, over all its element's atoms, and its marks are the means around their 10% and 90% points. Its count includes its share of the bonds, so a formally empty shell has one too.", "Energies are from the Fermi level, and states are counted down to −12 eV, or −17 for Sc 3d, Te 5s and Te 5p. A shell may have gaps between its marks, so its centre is a mean and needn't be a level. Weight in a distant band can pull a mark far out, and the centre too.", "Densities of states are of both spins, and are converged to about 5%, except beside narrow peaks and in dips. Those at the Fermi level are averaged over about 0.1 eV, so beside a steep edge they take in its tail.", "The rest of the states lies in shells that aren't named, such as most elements' outer s, or in no orbital, as between the atoms. Most metals' empty p shells aren't projected on, so their neighbours' counts and shares take in part of that weight.", "The d shell of Sc is wide enough to take in part of the neighbours' states, so its weight in the filled states and at the Fermi level can be too high.", "These states are calculated without spin–orbit coupling, which would split Te 5p."], "values": {"filled_shells": {"Sc 3d": {"electrons_per_atom": 1.6, "centre_eV": -2.7, "lower_mark_eV": -4.5, "upper_mark_eV": -0.8}, "Pd 4d": {"electrons_per_atom": 9.3, "centre_eV": -2.72, "lower_mark_eV": -4.6, "upper_mark_eV": -1.0}, "Te 5s": {"electrons_per_atom": 1.8, "centre_eV": -12.36, "lower_mark_eV": -13.5, "upper_mark_eV": -3.7}, "Te 5p": {"electrons_per_atom": 3.9, "centre_eV": -5.19, "lower_mark_eV": -6.8, "upper_mark_eV": -0.9}}, "states_at_the_fermi_level_per_eV_per_atom": 0.69, "mean_states_per_eV_per_atom_in_ranges_from_the_fermi_level": {"−1.5 to 0 eV": 0.95, "−0.3 to 0 eV": 0.83, "0 to 0.3 eV": 0.58, "0 to 1.5 eV": 0.37}, "shares_at_the_fermi_level_percent": {"Pd 4d": 57, "Te 5p": 25, "Sc 3d": 4, "Te 5s": 1, "the rest": 12}, "states_at_the_fermi_level_per_eV_per_atom_of_its_element": {"Sc 3d": 0.33, "Pd 4d": 0.53, "Te 5s": 0.055, "Te 5p": 1.03}}, "structure": {"cell": {"a": 4.018, "c": 12.193}, "sites": [["Sc", "1a", 0, 0, 0], ["Pd", "1c", 0.5, 0.5, 0], ["Pd", "2e", 0, 0.5, 0.5], ["Pd", "2h", 0.5, 0.5, 0.3307], ["Pd", "4i", 0, 0.5, 0.1602], ["Te", "2g", 0, 0, 0.3318]], "relaxed_in": "r²SCAN", "starting_structure": "a calculated one from the Alexandria database"}, "ground_state": {"method": "r²SCAN", "program": "our DFT code", "energy_above_hull_meV_per_atom": 82, "magnetic_order": "none"}, "notes_on_the_results": {"notes": ["Within 1.5 eV of the Fermi level the density of states, per eV and atom and averaged over about 0.1 eV, is highest (1.61) at the lower end of that range. Within 1.5 eV of the Fermi level it is lowest (0.18) at the upper end of that range."]}, "run_times": {"this_property": ["Our DFT code, r²SCAN single point with density of states (12 atoms, 243 k-points, 1,536-point k-mesh for the density of states): 52 s on 16 vCPUs (Intel Xeon)."]}}